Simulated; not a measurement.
{"formula": "Sr4CaMg3", "space_group": "Pmmm", "property": "Bader charges", "method": {"name": "r²SCAN, with Bader's analysis of the density", "program": "our DFT code", "known_error": "In our tests on over 100 crystals, our DFT code's and VASP's mean charges of an element differed by 0.01 e in the median, and by about 0.3 e at most, in perchlorates, where our DFT code's match a calculation with all the electrons."}, "notes": ["Sites are numbered by element in the order of the structure's list, and are given only where an element's atoms differ by 0.05 e or more.", "A Bader charge is not an oxidation state: in a salt it's usually smaller, and in an alloy it also counts how the atoms share the space.", "Our own script averages the atoms' charges, and gives any maximum of the density on a bond between two like atoms of a non-metal or metalloid to those atoms.", "Electrons between the atoms, as in an electride, count as an atom's unless the density has a maximum there."], "values": {"mean_charges_e": {"Sr": 1.08, "Ca": 0.06, "Mg": -1.46}, "charges_of_unlike_sites_e": {"Sr1": 0.98, "Sr2": 1.15, "Sr3": 1.1, "Mg1": -1.26, "Mg2": -1.56}, "mean_basin_volumes_Å3": {"Sr": 27.5, "Ca": 39.9, "Mg": 56.5}}, "structure": {"cell": {"a": 4.367, "b": 6.041, "c": 12.105}, "sites": [["Sr", "1a", 0, 0, 0], ["Sr", "1c", 0, 0, 0.5], ["Sr", "2r", 0, 0.5, 0.2668], ["Ca", "1f", 0.5, 0.5, 0], ["Mg", "1h", 0.5, 0.5, 0.5], ["Mg", "2s", 0.5, 0, 0.2433]], "relaxed_in": "r²SCAN", "starting_structure": "a calculated one from the Alexandria database"}, "ground_state": {"method": "r²SCAN", "program": "our DFT code", "energy_above_hull_meV_per_atom": 68, "magnetic_order": "none"}, "run_times": {"this_property": ["Our DFT code, r²SCAN single point with Bader charges (8 atoms, 288 k-points): 21 s on 4 vCPUs (AMD EPYC)."]}}